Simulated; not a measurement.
{"formula": "NdRh3C", "space_group": "Pm-3m", "property": "surface energy and work function", "of": {"face": "(1 1 1)", "terminations": ["C, with NdRh3 at 1.21 Å beneath it as cut", "NdRh3, with C at 1.21 Å beneath it as cut"]}, "method": {"name": "r²SCAN on a slab", "program": "our DFT code", "known_error": "In our r²SCAN tests, work functions were 0.2 eV too low on average and up to 0.7 (37 faces of 16 crystals), and five elements' mean surface energies within 21% of measurement; compounds' are untested."}, "notes": ["The surface stress is rough: in our test on one face of a metal, it went from 0.8 to 1.9 N/m with the mesh and the thickness.", "The cut breaks 19.6 Nd–Rh (2.97 Å), 19.6 Rh–Rh (2.97 Å) and 9.8 Rh–C (2.10 Å) bonds per nm², for the two new faces together.", "The slab's two sides differ, so its energy and stress are their means, and any pair of numbers is in the order of the terminations.", "The slab is bare and stoichiometric. A learned potential (PET-OMat) chose its cut and starting positions, from which r²SCAN relaxed it, with its middle held. A reconstruction may have been missed, and no other thickness was tried.", "The remaining notes are on the crystal's structure and ground state.", "Nd is calculated as trivalent, with its 4f electrons held in the core, so their moment and levels are left out. Its PAW file is pslibrary's, regenerated with an added f projector that was set by agreement with VASP."], "values": {"mean_surface_energy_J_per_m2": 1.69, "work_function_eV": [3.95, 4.01], "mean_tensile_surface_stress_averaged_over_directions_N_per_m": 2.3, "outer_atoms_move_out_from_slab_middle_A": [{"C": -0.36}, {"Nd": 0.2, "Rh": -0.14}]}, "structure": {"cell": {"a": 4.204}, "sites": [["Nd", "1a", 0, 0, 0], ["Rh", "3c", 0, 0.5, 0.5], ["C", "1b", 0.5, 0.5, 0.5]], "relaxed_in": "r²SCAN", "starting_structure": "a calculated one from the Materials Project", "slab": {"atoms": 30, "thickness_A": 14.6, "surface_cell": {"a": 5.95, "b": 5.95, "gamma": 60.0}}}, "ground_state": {"method": "r²SCAN", "program": "our DFT code", "energy_above_hull_meV_per_atom": 0, "magnetic_order_without_4f_moments": "none"}, "notes_on_the_results": {"notes": ["Another cut of this face gives 1.62 J/m²."]}, "run_times": {"this_property": ["The learned potential PET-OMat, first guess at the structure, which DFT may not use (5 atoms): 12 s on 4 vCPUs (AMD EPYC).", "The learned potential PET-OMat, screening and relaxations of candidate slabs, 3 runs (at most 112 atoms): from 25 s (1 face) to 1.7 min (7 faces) on 16 vCPUs, summing to 2.8 min.", "Our DFT code, r²SCAN relaxation in a fixed cell, 4 runs (cell with vacuum): from 29 s (20 atoms, 81 k-points, 6 steps) to 1.7 min (60 atoms, 28 k-points, 7 steps) on 16 vCPUs (AMD EPYC), summing to 4.0 min.", "Our DFT code, r²SCAN single point, 6 runs: from 20 s (10 atoms, 1,540 k-points) to 2.0 min (60 atoms, 60 k-points, cell with vacuum) on 16 vCPUs (AMD EPYC), summing to 5.5 min.", "Our DFT code, r²SCAN single point, 2 runs (5 atoms): 16 s (2,704 k-points) and 40 s (2,700 k-points) on 4 vCPUs (AMD EPYC).", "Together these used 3.4 vCPU-hours.", "These runs were for 4 cuts of its faces together."]}}